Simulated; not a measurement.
{"series": "On the (110) face of a rutile dioxide, a metal atom takes 2 acnac", "what_changes": "the compound", "about": "These values are gathered from the members' own records, and the series may have further members that aren't given here. A pair of members is compared in the methods that have both. The methods disagree on it if two put it in opposite orders, each by more than any stated margin, and it's otherwise too close to tell if one is within that margin. Signs are counted likewise. A percentage is null where the mean size is within the margin. Agreement between methods doesn't show that they're right.", "quantities": [{"quantity": "the energy to take up the last ligand from its acid, in eV", "methods_and_checks": ["A model of a step in thermal atomic layer etching. Materials and reagents are varied systematically, so this pair needn't be a known or workable etch. Each value is the energy of its equation's right side less the left, so a large positive one is a very unfavourable step. What isn't in square brackets is a gas. Each gas is the one written molecule, though some would condense or form dimers, as those of Al and Ga do strongly. Plane-wave PAW DFT, with no zero-point terms. Learned potentials proposed the structures, r²SCAN+rVV10 converged them, and any other method is a single point on those. RPBE has no dispersion term, so can put a state that dispersion binds, as it does a large adsorbed molecule, far too high. This sort missed our check against whether acetylacetone etches oxide powders continuously, a little or not at all, which tests only an order. Over 9 cases, the energy of an atom's whole removal from one flat face in r²SCAN+rVV10 put 7 of 20 like pairs (35%) in the measured order, where the mark was 75% and chance gives 50%. So these energies alone don't tell which oxides an acid etches. No other acid was tested. Split afterwards, 4 of 6 pairs of one valence were right, but only 3 of the other 14. The likely reason is that these energies lack the entropy of the gas that is used up, and so favour a metal that takes more ligands. With two or more ligands on the atom, one search alone can miss a far lower form. "], "members": [{"member": "SnO₂", "note": "[Sn with 1 acnac, 1 H] + Hacnac → [Sn with 2 acnac, 2 H]. With 2 acnac, 1 proton lies under the surface, and no way there was calculated. So that state's energy isn't that of binding on top. acnac is 4-iminopent-2-en-2-olate. By a learned potential, the surface with 2 acnac on its Sn atom and 2 H on its O atoms is metastable by about 2.0 eV. Its own record lists a doubt.", "r²SCAN+rVV10": -0.2, "HSE06-D3(BJ)": 0.05, "rev-vdW-DF2": -0.2, "RPBE": 1.08}, {"member": "TiO₂", "note": "[Ti with 1 acnac, 1 H] + Hacnac → [Ti with 2 acnac, 2 H]. With 2 acnac, the Ti atom has moved 4.7 Å from its site, and is already partly removed. acnac is 4-iminopent-2-en-2-olate. By a learned potential, the surface with 2 acnac on its Ti atom and 2 H on its O atoms is metastable by about 1.4 eV. Its own record lists a doubt.", "r²SCAN+rVV10": -0.47, "HSE06-D3(BJ)": -0.47, "rev-vdW-DF2": -0.44, "RPBE": 0.47, "ωB97M-V": -0.5}], "agreement": {"margin": 0.03, "all methods but RPBE": {"on_each_member's_sign": {"agree": 1, "disagree": 1}, "on_each_pair's_order": {"agree": 1, "disagree": 0}}, "all methods": {"on_each_member's_sign": {"agree": 0, "disagree": 2}, "on_each_pair's_order": {"agree": 1, "disagree": 0}}, "HSE06-D3(BJ) against r²SCAN+rVV10": {"on_each_member's_sign": {"agree": 1, "disagree": 1}, "on_each_pair's_order": {"agree": 1, "disagree": 0}, "mean_difference": 0.125, "mean_absolute_difference_as_percent_of_the_mean_size": 37.3, "mean_absolute_difference_in_changes_between_members_as_percent_of_their_mean_size": 92.6}, "rev-vdW-DF2 against r²SCAN+rVV10": {"on_each_member's_sign": {"agree": 2, "disagree": 0}, "on_each_pair's_order": {"agree": 1, "disagree": 0}, "mean_difference": 0.015, "mean_absolute_difference_as_percent_of_the_mean_size": 4.5, "mean_absolute_difference_in_changes_between_members_as_percent_of_their_mean_size": 11.1}, "RPBE against r²SCAN+rVV10": {"on_each_member's_sign": {"agree": 0, "disagree": 2}, "on_each_pair's_order": {"agree": 1, "disagree": 0}, "mean_difference": 1.11, "mean_absolute_difference_as_percent_of_the_mean_size": 331.3, "mean_absolute_difference_in_changes_between_members_as_percent_of_their_mean_size": 125.9}}}]}